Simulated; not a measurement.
{"fragment": "Rh(cod)", "formula": "RhC8H12", "abbreviations": {"cod": "1,5-cyclooctadiene, C8H12"}, "face": "Rh(111)", "about": "Part of a network of reactions for the thermal atomic layer deposition of Rh on itself. The slab was cut from the crystal at rev-vdW-DF2's lattice (a = 3.811 Å), and is 6.6 Å thick, with its lowest 50% of atoms held. In rev-vdW-DF2's tests of this slab with Cl, CO and an adatom, a finer k-mesh than the energies' moved an energy of adsorption by up to 0.01 eV (0.6%), a wider cell (where the site was the same) by 0.04 eV (2.1%), and more held layers by 0.06 eV (3.0%), where the percentages are of those energies' mean size. The clean slab has no moment in rev-vdW-DF2, but r²SCAN+rVV10 has a magnetic state that is 3 meV an atom lower, which isn't used.", "method": "Plane-wave PAW DFT. rev-vdW-DF2 made the structures and vibrations, from starts that learned potentials proposed, and r²SCAN+rVV10, optB88-vdW and RPBE are single points on those structures. optB88-vdW is close kin to rev-vdW-DF2, so their agreement shows little, and RPBE has no dispersion, so it binds large fragments too weakly. A star marks what is adsorbed. Each fragment is alone in its cell on a clean face, where a film that grows is crowded and rough. Energies are electronic, with no zero-point energy unless they say so. The slab is Rh64, with its lowest 32 atoms held, in a cell of 1.01 nm² by 25 Å, with a dipole correction. Its k-mesh is 2×2 shifted for structures and 3×3 shifted for energies, which are extrapolated from a Gaussian smearing of 0.2 eV. Each energy had a search for lower electronic states. rev-vdW-DF2's also tested for a magnet, and the other methods have spin only where it found one. Free molecules and solids were relaxed in rev-vdW-DF2 too, in cells and meshes of their own, and each method has one cutoff for them and the slab. Atoms count as bonded within 1.22 times the sum of their covalent radii plus 0.1 Å, and hollows of different stacking aren't told apart. Wavenumbers are with the slab held still, so by the reduced mass the stretch of a bond to one of its atoms is too low, by up to about half where that atom is much the lighter.", "search": "The learned potential PET-MAD relaxed 112 starts, which were made by docking it at random sites. It then tried 96 changes to the lowest. Another learned potential relaxed 144 more starts. DFT relaxed 5 of the proposed structures.", "known_errors": ["Against 9 binding energies of H, O and small molecules on Ru, Rh and Ir, derived from measurements, the mean absolute error was 0.33 eV (29% of the mean size) in rev-vdW-DF2, 0.49 (43%) in r²SCAN+rVV10, 0.33 (29%) in optB88-vdW and 0.29 (25%) in RPBE. In rev-vdW-DF2, all of them were too strong. RPBE's error is mostly that of NH₃ and two alkanes, which it binds too weakly or not at all. In rev-vdW-DF2, 7 differences between them of over 0.2 eV (0.61 on average) were 25% off, and 100% had the right sign. So rev-vdW-DF2 missed our pass mark (0.2 eV and 25%, with differences under 50% off and 85% right in sign). Trends between faces are barely tested. No measured case had a halogen, a precursor or a large ligand, or was on Mo or a compound.", "In all 26 whole reactions that were checked against tabulated enthalpies (of metal halides, carbonyls and RuO₄), all four methods put the way from the gaseous precursor to the film too far uphill, by a mean 1.6 to 1.9 eV a molecule (47% to 57% of the mean size). Their spread doesn't show this error, and how it's shared among the steps is unknown.", "A random 75 early fragments were searched again, about three times as hard and from another seed. In rev-vdW-DF2 that found a state over 0.1 eV lower (3% of a mean formation energy) in 6 of them, by at most 0.8 eV. The larger ones among them had had about 50 to 65 starts on PET-MAD, where later ones have 112."], "first_starts_that_became_something_else_on_PET-MAD": {"Rh(cyclo[CCH2CH2CHCHCH2CH2CH])* + H*": 7, "RhH(cyclo[CCH2CH2CHCHCH2CH2CH])*": 7, "Rh([CH]1[CH2][CH2][CH]2[CH][CH2][CH2][CH]12)*": 5, "RhH(cyclo[CH2CH2CHCHCH2CHCHCH])*": 2}, "formation_energy_eV": {"reaction": "Rh(solid) + 8 CH4(g) → Rh(cod)* + 10 H2(g)", "rev-vdW-DF2": 6.74, "r²SCAN+rVV10": 7.48, "optB88-vdW": 6.62, "RPBE": 9.04, "range": "2.42 eV, 32% of their mean size (0.86 eV without RPBE)", "signs": "agree"}, "in_rev-vdW-DF2": {"bonded": "Rh to 3 Rh", "bonds_to_the_slab_Å": {"Rh1–Rh(s)": [2.56, 2.57, 2.65]}, "own_bonds_Å": {"Rh1–C2": 2.18, "Rh1–C4": 2.15, "C2–C4": 1.41, "C4–C6": 1.51, "C6–C9": 1.54, "Rh1–C12": 2.17, "C9–C12": 1.52, "Rh1–C14": 2.17, "C12–C14": 1.41, "C14–C16": 1.51, "C2–C19": 1.52, "C16–C19": 1.54}, "bader_charge_e": 0.26, "bader_charges_e": {"Rh1": 0.26, "C2": -0.08, "C4": -0.08, "C6": 0.05, "C9": 0.05, "C12": -0.09, "C14": -0.07, "C16": 0.05, "C19": 0.05}, "work_function_eV": {"clean": 5.43, "with_it": 4.31}, "d_band_centre_of_the_bonded_atoms_when_clean_eV": -1.77, "largest_move_of_a_slab_atom_Å": 0.06, "wavenumbers_cm-1": "35 45 54 76 90 110 167 176 239 252 304 326 353 406 448 478 526 658 665 746 751 803 807 824 850 868 916 943 960 970 989 1052 1068 1137 1154 1165 1199 1209 1219 1278 1285 1314 1319 1344 1349 1404 1419 1434 1457 1459 1467 2886 2893 2914 2922 2928 2945 2952 2956 2980 2991 3005 3018", "poses_and_their_eV_above_it_on_the_structures_mesh": [["Rh to 3 Rh", 0.0], ["Rh to 3 Rh", 0.04], ["Rh to 3 Rh; C to 1 Rh", 0.47], ["Rh to 3 Rh; C to 1 Rh", 0.52]], "structure_Å": "Rh1 0.00 0.00 2.06; C2 1.73 0.59 3.25; H3 2.44 1.06 2.54; C4 0.61 1.38 3.60; H5 0.56 2.38 3.14; C6 -0.27 1.17 4.81; H7 0.20 1.63 5.70; H8 -1.20 1.73 4.63; C9 -0.60 -0.31 5.07; H10 -1.54 -0.37 5.64; H11 0.17 -0.78 5.69; C12 -0.76 -1.09 3.77; H13 -1.79 -1.34 3.49; C14 0.26 -1.84 3.18; H15 -0.05 -2.67 2.52; C16 1.69 -1.93 3.66; H17 1.77 -2.65 4.50; H18 2.29 -2.35 2.83; C19 2.29 -0.56 4.06; H20 3.38 -0.60 3.91; H21 2.13 -0.36 5.13; Rh(s) 1.47 -0.85 0.03; Rh(s) 0.12 1.55 0.02; Rh(s) -1.28 -0.87 0.02"}, "run_times": ["a search for a fragment's poses with the learned potential PET-MAD (85 atoms): 816 s on 16 vCPUs (AMD EPYC).", "relaxations with a learned potential, and not DFT (85 atoms): 24 s on one shared H100.", "rev-vdW-DF2 relaxation of a slab, 6 runs (64 to 85 atoms): 27 to 425 s each on 16 vCPUs (AMD EPYC).", "rev-vdW-DF2 single point on a slab, with a search for lower electronic states, 3 runs (64 to 85 atoms): 18 to 436 s each on 16 vCPUs (AMD EPYC).", "r²SCAN+rVV10 single point on a slab, with a search for lower electronic states, 2 runs (64 to 85 atoms): 101 to 211 s each on 16 vCPUs (AMD EPYC).", "optB88-vdW single point on a slab, with a search for lower electronic states, 2 runs (64 to 85 atoms): 40 to 47 s each on 16 vCPUs (AMD EPYC).", "RPBE single point on a slab, with a search for lower electronic states, 2 runs (64 to 85 atoms): 29 to 63 s each on 16 vCPUs (AMD EPYC).", "rev-vdW-DF2 force constants of an adsorbate by finite differences in the DFT code, 4 runs (85 atoms): 555 to 745 s each on 16 vCPUs (AMD EPYC)."]}